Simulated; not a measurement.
{"formula": "CsBC4N4", "space_group": "I4_1/a", "property": "refractive index and optical absorption", "method": {"name": "r²SCAN by independent particles, moved to HSE06's gap, without excitons, local fields, phonons or spin–orbit coupling", "program": "dft", "known_error": "In our tests on 54 crystals with direct gaps over 1.2 eV, it missed the refractive index measured below the gap by 3% on average, while Abbe numbers were about a quarter too high, and absorption near the edge was often only half the measured."}, "notes": ["The onsets share the error of HSE06's gap. In our tests on 19 crystals other than halides to which it gave over 6 eV, HSE06 missed the measured gap, mostly an edge of absorption, by 0.65 eV on average, and was usually too narrow.", "Coordinates of k are in the reciprocal axes of the conventional cell.", "The remaining notes are on the crystal's structure and ground state.", "The gap in r²SCAN is typically 20 to 30% too narrow, by our tests."], "values": {"refractive_index_at_long_wavelengths": 1.54, "electronic_permittivity": 2.37, "refractive_index_at_589_nm": 1.55, "refractive_index_at_589_nm_by_polarisation": {"across c": 1.56, "along c": 1.54}, "birefringence_at_long_wavelengths": 0.014, "birefringence_at_589_nm": 0.015, "abbe_number": 50, "onset_of_direct_absorption_at_1_per_μm_eV": 7.98, "onset_above_band_gap_eV": 0.07, "onset_of_direct_absorption_at_10_per_μm_eV": 8.1, "direct_absorption_at_589_nm_per_μm": 0, "efficiency_of_an_ideal_solar_cell_0.5_μm_thick_by_direct_absorption_percent": 0.0}, "structure": {"origin_choice": 2, "cell": {"a": 7.343, "c": 15.198}, "sites": [["Cs", "4a", 0, 0.25, 0.125], ["B", "4b", 0, 0.25, 0.625], ["C", "16f", 0.1082, 0.109, 0.6843], ["N", "16f", 0.1887, 0.0052, 0.726]], "relaxed_in": "r²SCAN", "starting_structure": "a measured one from the Crystallography Open Database"}, "ground_state": {"method": "r²SCAN", "program": "dft", "energy_above_hull_meV_per_atom": 385, "magnetic_order": "none"}, "notes_on_the_results": {"notes": ["Every transition is moved up by 1.16 eV, which makes the least direct gap 7.95 eV, as in HSE06. The band gap in HSE06 is 7.92 eV, and without phonons nothing is absorbed between the two.", "The transition across r²SCAN's least direct gap, at a point near k = (0.03, 0.53, 0), is forbidden or nearly so: its Kane energy 2|p|²/m is under 0.01 eV. The first transition at that point whose mean Kane energy is 1 eV or more lies 0.41 eV higher.", "The polarisations' onsets lie close together: their spread, from where one reaches 1 per μm to where all do, is 0.06 eV.", "Up to 15 eV, the mean ε₂, smoothed by 0.1 eV, has peaks of 8.7 at 8.9 eV, 2.2 at 10.8 eV, 3.1 at 13.5 eV and 1.9 at 14.7 eV."]}, "run_times": {"this_property": ["HSE06 single point with band energies (20 atoms, 16 k-points, bands at 3 k-points): 12 s on 16 vCPUs (AMD EPYC).", "r²SCAN single point with independent-particle optics (20 atoms, 4×4×4 k-mesh, 139 bands, k·p interpolation between the k-points): 74 s on 4 vCPUs (AMD EPYC).", "r²SCAN single point with independent-particle optics (20 atoms, 4×4×4 k-mesh, 1 k-point for the optics, 56 empty bands): 22 s on 4 vCPUs (AMD EPYC).", "Together these used 9.6 vCPU-minutes."]}}